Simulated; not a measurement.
{"formula": "Cs4TlBr5", "space_group": "I4", "property": "band gap under pressure", "method": {"name": "r²SCAN+rVV10, from cells of slightly less and more volume with the shape and atoms relaxed, at 0 K", "program": "dft", "known_error": "In our tests of r²SCAN on nine mostly stiff crystals without moments, the gap's dE/d ln V was on average 1.0 eV from the measured one and its dE/dP 7 meV per GPa, though a soft crystal's error per GPa can be many times that."}, "notes": ["The slopes leave out spin–orbit coupling, which can change them.", "The remaining notes are on the crystal's structure and ground state.", "Without spin–orbit coupling, the gap in r²SCAN+rVV10 of a halide of Tl or Pb is typically about 10% too narrow.", "With spin–orbit coupling a gap in r²SCAN+rVV10 is usually too narrow, so it needn't be nearer the real one than the gap without."], "values": {"gap_slope_with_pressure_meV_per_GPa": -86.4, "gap_slope_with_log_volume_eV": 1.22, "least_direct_gap_slope_with_log_volume_eV": 1.22, "hydrostatic_bulk_modulus_GPa": 14.1}, "structure": {"cell": {"a": 11.192, "c": 7.144}, "sites": [["Cs", "8c", 0.0954, 0.299, 0], ["Tl", "2a", 0, 0, 0.5017], ["Br", "2a", 0, 0, 0.0569], ["Br", "8c", 0.0954, 0.2854, 0.5001]], "relaxed_in": "r²SCAN+rVV10", "starting_structure": "a calculated one from the Alexandria database"}, "ground_state": {"method": "r²SCAN+rVV10", "program": "dft", "energy_above_hull_meV_per_atom": 48, "band_gap_eV": 4.21, "band_gap_with_spin_orbit_eV": 3.83, "magnetic_order": "none"}, "notes_on_the_results": {"notes": ["With 2% less and more volume (steps of 0.02 in ln V), and the shape and atoms relaxed, the pressure changes by +0.30 and −0.27 GPa, which is a bulk modulus of 14.1 GPa. Each 1% of volume changes a by 0.32% and c by 0.37%.", "The r²SCAN+rVV10 gap changes by −25 meV when squeezed and by +24 meV when stretched, so dE/d ln V is 1.22 eV and dE/dP is −86.4 meV per GPa.", "The least direct gap changes by −25 meV when squeezed and by +24 meV when stretched, so its dE/d ln V is 1.22 eV and its dE/dP is −86.1 meV per GPa."]}, "run_times": {"this_property": ["r²SCAN+rVV10 relaxation in a fixed cell, 5 runs (10 atoms, 96 k-points): from 4 s (1 step) to 27 s (4 steps) on 16 vCPUs, summing to 62 s.", "r²SCAN+rVV10 single point with band energies, 3 runs (10 atoms, 24 k-points, bands at 35 k-points): 8 to 11 s each on 16 vCPUs, summing to 27 s.", "Together these used 24 vCPU-minutes."]}}